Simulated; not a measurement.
{"formula": "NaGeAsSe3", "space_group": "P2_1/m", "property": "relaxed structure and formation energy", "method": {"name": "r²SCAN+rVV10", "program": "dft", "known_error": "On layered crystals in our tests, it missed measured formation enthalpies by 0.08 eV per atom and volumes by 1.9% on average. Its competing phases and elements may have used any of our builds. Put on one zero, their energies agreed within 0.13 meV per atom in nine of ten, but about one magnetic run in fifty ended in another state."}, "notes": ["A learned potential took the relaxation's first steps, and DFT finished it. No distortion of lower symmetry was looked for, except any that an order of spins or orbitals brings, so the crystal may be unstable against one.", "The hull is built from a list of measured and predicted phases of these elements, in the same method. Most of those were relaxed by a learned potential and then loosely by DFT, which in a few left the potential's cell as it was.", "A label such as Se1 counts that element's sites, in the structure's order.", "Our list of phases has no other structure of this formula, so none was compared."], "caution": "Some of these results are doubtful; see the notes after them.", "structure": {"cell": {"a": 6.975, "b": 3.847, "c": 10.969, "beta": 100.49}, "sites": [["Na", "2e", 0.0417, 0.25, 0.1689], ["Ge", "2e", 0.3852, 0.25, 0.5576], ["As", "2e", 0.5432, 0.25, 0.1512], ["Se", "2e", 0.2609, 0.25, 0.949], ["Se", "2e", 0.6482, 0.25, 0.7465], ["Se", "2e", 0.808, 0.25, 0.3679]], "relaxed_in": "r²SCAN+rVV10", "before_relaxation": {"source": "a calculated one from the Alexandria database", "space_group": "P2_1/m", "cell": {"a": 7.199, "b": 3.895, "c": 11.227, "beta": 99.52}, "sites": [["Na", "2e", 0.0399, 0.25, 0.167], ["Ge", "2e", 0.3972, 0.25, 0.5654], ["As", "2e", 0.5412, 0.25, 0.1491], ["Se", "2e", 0.2661, 0.25, 0.948], ["Se", "2e", 0.6509, 0.25, 0.7506], ["Se", "2e", 0.7919, 0.25, 0.3583]]}}, "values": {"formation_energy_eV_per_atom": -0.454, "energy_above_hull_meV_per_atom": 96, "cohesive_energy_eV_per_atom": 3.18, "band_gap_eV": 0.93, "gap_is_direct": false, "least_direct_gap_eV": 1.1, "density_g_per_cm3": 4.68, "volume_Å3_per_atom": 24.12, "magnetic_order": "none", "dimensions_of_bonding": 2, "is_polar": false, "nearest_neighbours_Å": {"Ge–Se": 2.51, "As–Se": 2.68, "Na–Se": 2.92}, "neighbours": {"Na": "6 Se at 2.92 to 3.08 Å [NaSe₆ octahedron, angles 79 to 104°]", "Ge": "3 Se (1 at 2.51 and 2 at 2.57 Å) and 2 Ge at 2.93 Å [GeSe₃, with angles of 95 and 97°]", "As": "6 Se at 2.68 to 2.73 Å [AsSe₆ octahedron]", "Se1": "3 As (1 at 2.68 and 2 at 2.71 Å) and 3 Na (2 at 2.97 and 1 at 3.08 Å)", "Se2": "1 Ge at 2.51 Å, 2 As at 2.70 Å and 2 Na at 2.92 Å", "Se3": "2 Ge at 2.57 Å, 1 As at 2.73 Å and 1 Na at 2.95 Å"}, "shortest_distances_of_other_pairs_Å": {"Na–As": 3.45, "Na–Na": 3.85}, "lowest_mixture_of_other_formulas": [{"formula": "Na2Ge2Se5", "space_group": "Pna2_1", "share_of_atoms": 0.75, "formation_energy_eV_per_atom": -0.707, "structure_is_from": "the Materials Project"}, {"formula": "As2Se3", "space_group": "P2_1/c", "share_of_atoms": 0.139, "formation_energy_eV_per_atom": -0.137, "structure_is_from": "the Materials Project"}, {"formula": "As", "share_of_atoms": 0.111}], "energy_above_that_mixture_meV_per_atom": 96}, "notes_on_the_results": {"notes": ["Through its 6 Se, Na shares faces with 2 As, edges with 4 Na, and corners with 4 Ge and 8 As. Through its 3 Se, Ge shares edges with 2 As, and corners with 4 Na and 2 Ge (Ge–Se–Ge 97°). Through its 6 Se, As shares faces with 2 Na, edges with 2 Ge and 4 As, and corners with 8 Na.", "The strongest bonds, judged by their lengths, form layers, and the shortest contact between those is Ge–Ge at 2.93 Å.", "The formation energy is relative to bcc Na, diamond Ge, grey As and trigonal Se.", "No moments survive from a start with parallel spins.", "The band gap is indirect, from a point near k = (0.06, 0.17, 0.43) to a point near k = (0.18, 0, 0.17). The least direct gap lies at a point near k = (0.18, 0, 0.14). Here k is in the reciprocal axes of the conventional cell.", "At its size, the gap in r²SCAN+rVV10 is typically 20 to 40% too narrow, by our tests, and can be under half the real one."]}, "run_times": {"relaxation_and_ground_state": ["The learned potential PET-MAD, first guess at the structure, which DFT may not use (12 atoms): 12 s on 4 vCPUs (Intel Xeon).", "r²SCAN+rVV10 single point (12 atoms, 30 k-points, spin-polarised): 16 s on 4 vCPUs (Intel Xeon).", "r²SCAN+rVV10 relaxation, 2 runs (12 atoms): 11 s (30 k-points, 11 steps) and 17 s (144 k-points, 5 steps) on 16 vCPUs (Intel Xeon).", "r²SCAN+rVV10 single point with band energies, 2 runs (12 atoms, 36 k-points): 11 s (bands at 94 k-points) and 11 s (bands at 43 k-points) on 16 vCPUs (Intel Xeon).", "r²SCAN+rVV10 single point with band energies (12 atoms, 36 k-points, bands at 26 k-points): 13 s on 4 vCPUs (Intel Xeon).", "Together these used 16 vCPU-minutes."]}}